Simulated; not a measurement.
{"formula": "NaSm2IrO6", "space_group": "P2_1/c", "property": "band gap", "method": {"name": "HSE06, without phonons or spin–orbit coupling", "program": "our DFT code", "known_error": "In our one test on a magnet of a 4d or 5d metal HSE06's gap was about 2 eV wider than the measured one, and in 44 magnetic insulators of 3d metals it missed by 0.7 eV on average."}, "notes": ["Whether the gap is direct is judged in the zone of the magnetic cell, which is twice as large as the crystal's primitive cell and folds its bands.", "Real 4f levels can lie within the gap, and absorb light below it.", "Spin–orbit coupling, which is left out, may change this gap.", "An atomic sphere holds only a third to three quarters of a 4d or 5d ion's spin.", "The remaining notes are on the crystal's structure and ground state.", "Sm is calculated as trivalent, with its 4f electrons held in the core, so their moment and levels are left out. Its PAW file is pslibrary's, regenerated with an added f projector that was set by agreement with VASP.", "Sm's empty 4f level may really lie below the conduction band, and narrow the gap.", "The ground state's values with spin–orbit coupling are our DFT code's without it, plus the changes that VASP finds in r²SCAN, since our DFT code can't add it with our PAW files that hold 4f electrons in the core.", "The magnetic orders were compared without spin–orbit coupling, which is strong on Ir, and can change which is lowest.", "r²SCAN can choose the wrong magnetic order, or give one to a crystal that really has none."], "caution": "Some of these results are doubtful; see the notes after them.", "values": {"band_gap_eV": 1.51, "gap_type": "direct", "least_direct_gap_eV": 1.51, "band_gap_with_spin_orbit_eV": null, "sizes_of_the_largest_moments_within_atomic_spheres_μB": {"Ir": 0.91, "O": 0.17}}, "structure": {"cell": {"a": 5.448, "b": 5.865, "c": 9.416, "beta": 123.02}, "sites": [["Na", "2a", 0, 0, 0], ["Sm", "4e", 0.2219, 0.0755, 0.7432], ["Ir", "2d", 0.5, 0, 0.5], ["O", "4e", 0.1446, 0.1739, 0.4447], ["O", "4e", 0.2752, 0.7203, 0.4319], ["O", "4e", 0.3878, 0.0523, 0.2633]], "relaxed_in": "r²SCAN", "starting_structure": "a measured one from the Crystallography Open Database"}, "ground_state": {"method": "r²SCAN", "program": "our DFT code", "energy_above_hull_meV_per_atom": 5, "band_gap_eV": 0.32, "band_gap_with_spin_orbit_eV": 0.3, "magnetic_order_without_4f_moments": "antiferromagnetic"}, "notes_on_the_results": {"notes": ["HSE06 can hold up moments and open a false gap in a compound of a 4d or 5d metal that is really a metal, as many ruthenates and molybdates are.", "HSE06 with spin–orbit coupling isn't set up here for magnets. The change that the coupling makes in VASP's r²SCAN would leave a gap of 1.49 eV, but what it does to this partly filled shell there needn't hold in HSE06.", "The remaining notes are on the crystal's structure and ground state.", "The ground state's band edges weren't searched for again with spin–orbit coupling, so its gap with that may be too wide.", "By the formula's charges, its Ir has four 5d electrons, and in an octahedron spin–orbit coupling usually leaves such an ion with no moment (J = 0). So the real crystal may well have no moments on Ir, and no order of them. In our tests K₂OsBr₆ and Ba₂YIrO₆ kept their moments even with the coupling, though both are really non-magnetic (Warzanowski et al., doi:10.1103/PhysRevB.108.125120, 2023; and Hammerath et al., arXiv:1707.06027, 2017)."]}, "run_times": {"this_property": ["Our DFT code, HSE06 single point with band energies (40 atoms, 18 k-points, bands at 11 k-points, spin-polarised): 17 min on 32 vCPUs (AMD EPYC)."]}}